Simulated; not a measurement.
{"formula": "Tl3OBr", "space_group": "P6_3/mmc", "property": "spin–orbit splittings at the band edges", "method": {"name": "r²SCAN with spin–orbit coupling", "program": "dft", "known_error": "In our tests on 11 semiconductors with no atom heavier than tellurium, r²SCAN's split-off energies were typically 5% under the measured ones (in Carrier and Wei, arXiv:cond-mat/0403409), while its gaps are usually too narrow, and its spin splittings have had only one test against measurement (Sakano et al., arXiv:1205.3005)."}, "notes": ["The bands, and so the gap, were made self-consistent with spin–orbit coupling, with no atom moved.", "The crystal has an inversion, which with time reversal keeps every level twofold, so no band's spins are split.", "The remaining notes are on the crystal's structure and ground state.", "The gap in r²SCAN+rVV10 is typically 20 to 30% too narrow, by our tests.", "With spin–orbit coupling a gap in r²SCAN+rVV10 is usually too narrow, so it needn't be nearer the real one than the gap without."], "structure": {"cell": {"a": 6.972, "c": 6.297}, "sites": [["Tl", "6h", 0.8357, 0.6714, 0.25], ["O", "2a", 0, 0, 0], ["Br", "2c", "1/3", "2/3", 0.25]], "relaxed_in": "r²SCAN+rVV10", "starting_structure": "a calculated one, made by putting other elements into a structure from the Materials Project or the Crystallography Open Database and relaxing it with the learned potential PET-OMat"}, "values": {"r²SCAN_gap_without_the_coupling_eV": 1.56, "r²SCAN_gap_with_the_coupling_eV": 1.34, "valence_top_at": "M", "conduction_bottom_at": "M", "valence_spin_splitting_meV": 0, "valence_spin_splitting_coefficient_α_eV_Å": 0, "conduction_spin_splitting_meV": 0, "conduction_spin_splitting_coefficient_α_eV_Å": 0}, "ground_state": {"method": "r²SCAN+rVV10", "program": "dft", "energy_above_hull_meV_per_atom": 10, "magnetic_order": "none"}, "notes_on_the_results": {"notes": ["Without the coupling, neither edge is a threefold level that lies clear of the other bands, so no split-off energy is given."]}, "run_times": {"this_property": ["r²SCAN single point, 2 runs (10 atoms): 10 s (4×4×4 k-mesh) and 15 s (162 k-points) on 4 vCPUs (Intel Xeon).", "r²SCAN single point with band energies, 2 runs (10 atoms, 4×4×4 k-mesh): 9 s (bands at 41 k-points) and 13 s (bands at 8 k-points) on 4 vCPUs (Intel Xeon).", "r²SCAN+SOC single point with band energies (10 atoms, 4×4×4 k-mesh, with a search for the band edges over many further k-points): 5 s on 16 vCPUs (AMD EPYC).", "Together these used 4.5 vCPU-minutes."]}}